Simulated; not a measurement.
{"formula": "CsSmGeSe4", "space_group": "P2_12_12_1", "property": "an insulator's quasiparticle gap, as photoemission measures it", "method": {"name": "G₀W₀, starting from the crystal as relaxed in r²SCAN+rVV10", "program": "dft", "settings": {"start": "r²SCAN"}, "as_run": ["G₀W₀ from r²SCAN, by the DFT code, on the structure that r²SCAN+rVV10 relaxed in the DFT code, with the screening's full dependence on frequency and without spin–orbit coupling or phonons."], "by_quantity": ["band gap, least direct gap: G₀W₀ from r²SCAN"], "in_general": "One step of many-body perturbation theory corrects a starting functional's band edges for screened exchange and correlation. Excitons, phonons and spin–orbit coupling, which usually lower absorption edges, are left out. Started from r²SCAN it averaged 0.1 eV above 24 simple solids' measured gaps, and started from HSE06 0.3, scattering by 0.2. From r²SCAN, shallow filled d levels left gaps too narrow, by 1.4 eV in CuCl and 0.5 in ZnO, probably partly because our basis is incomplete. The DFT code calculates the quasiparticle levels. Our own scripts extrapolate them in plane waves and k-points, interpolate the corrections onto the crystal's denser bands, and for heavy atoms may estimate spin–orbit coupling from its effect in r²SCAN.", "caveats": ["Our PAW files hold the 4f electrons of Sm in the core, as those of a trivalent ion, so its 4f moments and levels are left out unless a method treats that shell by name."]}, "notes": ["G₀W₀ from r²SCAN, by the DFT code, on the structure that r²SCAN+rVV10 relaxed in the DFT code, with the screening's full dependence on frequency and without spin–orbit coupling or phonons.", "The 4f electrons of Sm are held in the core, so this is the gap between the other bands, and any 4f level inside it is missed. There is no harder PAW file with that core, so every run has the usual one for Sm."], "caution": "Some of these results are doubtful; see the notes after them.", "values": {"band_gap_by_G₀W₀_from_r²SCAN_in_eV": 3.18, "least_direct_gap_by_G₀W₀_from_r²SCAN_in_eV": 3.25, "excess_of_the_least_direct_gap_over_the_band_gap_by_G₀W₀_from_r²SCAN_in_eV": 0.07}, "structure": {"cell": {"a": 6.713, "b": 7.075, "c": 18.255}, "sites": [["Cs", "4a", -0.0012, 0.0085, 0.0304], ["Sm", "4a", 0.2066, 0.5165, 0.7265], ["Ge", "4a", 0.2113, 0.0186, 0.336], ["Se", "4a", 0.0541, 0.7385, 0.8568], ["Se", "4a", 0.0636, 0.5154, 0.0867], ["Se", "4a", 0.0953, 0.2574, 0.8498], ["Se", "4a", 0.1037, 0.0812, 0.2161]], "relaxed_in": "r²SCAN+rVV10", "starting_structure": "a measured one from the Crystallography Open Database"}, "notes_on_the_results": {"notes": ["Band gap by G₀W₀: 3.18 eV, indirect, from Γ to the zone-boundary point k = (0.5, 0, 0). The least direct gap is 3.25 eV, at Γ. Here k is in the reciprocal axes of the conventional cell.", "In r²SCAN without rVV10, G₀W₀'s two edge states lie 2.07 eV apart. With bare exact exchange in place of r²SCAN's exchange and correlation they would lie 8.2 eV apart, so screening takes back 5.0 eV. The quasiparticles' weights Z are 0.78 at the top and 0.80 at the bottom.", "Convergence: 9 k-points, with the screening and the empty bands cut off at 100 eV, give an unconverged 3.10 eV. Extrapolating the mesh, from 4 and 9 points, changes that by −0.03 eV. Extrapolating the basis, by runs with harder PAW files and cutoffs of up to 260 eV on a coarser mesh, and by a remainder that is fitted to higher cutoffs in small cells, changes it by +0.11 eV. An edge lies between the mesh's points, where the correction is interpolated. The numerical error is about ±0.07 eV, mostly from the basis."], "on_the_method": {"caveats": ["An edge lies between the mesh's points, where the correction is interpolated. The numerical error is about ±0.07 eV, mostly from the basis."], "uncertainty_of_the_calculation": {"band gap": "0.07 eV"}}}, "run_times": {"this_calculation": ["G₀W₀@r²SCAN quasiparticle energies with their ground state, 3 runs (28 atoms): from 30 s (2 k-points, 2,165 bands, 100 eV screening cutoff) to 6.8 min (4 k-points, 2,165 bands, 100 eV screening cutoff) on 16 vCPUs, summing to 8.7 min.", "G₀W₀@r²SCAN quasiparticle energies with their ground state, 3 runs (28 atoms): from 2.6 min (9 k-points, 2,165 bands, 100 eV screening cutoff) to 18 min (2 k-points, 8,450 bands, 260 eV screening cutoff) on 60 vCPUs, summing to 25 min.", "r²SCAN+rVV10 single point with band energies (28 atoms, 12 k-points, bands at 4 k-points): 22 s on 16 vCPUs (Intel Xeon).", "Together these used 28 vCPU-hours."]}}